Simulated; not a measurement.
{"formula": "Ti4MoN4", "space_group": "I4/m", "property": "band gap", "method": {"name": "HSE06, without phonons or spin–orbit coupling", "program": "dft", "known_error": "In our tests HSE06 closed several narrow gaps, of up to 0.3 eV, and an optical one of 0.75 eV. A zero can also be false where the real crystal has a lower symmetry."}, "notes": ["The calculation keeps the crystal's symmetry, so it could miss a gap that needs orbitals or charges to order, or atoms to pair."], "structure": {"cell": {"a": 6.643, "c": 4.238}, "sites": [["Ti", "8h", 0.1948, 0.3969, 0], ["Mo", "2a", 0, 0, 0], ["N", "8h", 0.1027, 0.695, 0]], "relaxed_in": "r²SCAN", "starting_structure": "a calculated one from the Alexandria database"}, "values": {"band_gap_eV": 0.0}, "ground_state": {"method": "r²SCAN", "program": "dft", "energy_above_hull_meV_per_atom": 98, "band_gap_eV": 0.0, "magnetic_order": "none"}, "run_times": {"this_property": ["HSE06 single point with band energies (9 atoms, 192 k-points, bands at 7 k-points): 68 s on 16 vCPUs (AMD EPYC).", "HSE06 single point (9 atoms, 192 k-points): 28 s on 16 vCPUs (Intel Xeon).", "Together these used 26 vCPU-minutes."]}}